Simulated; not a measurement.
{"formula": "Co2Fe0.25V0.75Al", "space_group": "Fm-3m", "property": "random alloy", "of": {"alloy": "Co2Fe1-xVxAl", "x": 0.75}, "method": {"name": "r²SCAN on a special quasirandom cell of 64 atoms, at 0 K and without the entropy of mixing", "program": "The DFT code, and icet 4.0 for the arrangement", "known_error": "We have no test on such alloys, and in our tests on eight alloys of two metals, the mixing energy missed the measured or fitted one by 17 meV per atom on average, and by 48 in Cu–Au."}, "notes": ["In our tests on metals, r²SCAN made strong magnets' moments 14% too large on average, and gave moments to many that have no magnetic order, which can also shift a mixing energy.", "The cell holds only 4 Fe atoms, so it is a rough stand-in for a random alloy.", "The distances are means over each shared site's 8 nearest atoms.", "r²SCAN puts the magnetic metals Cr, Fe and Co too low in energy beside many of their compounds, so one that has been made can seem unstable, most of all where that element is among its competing phases. In our tests, the formation energies of CoSb, Co₂P, Zr₂Co, HfCo₂, FeGe, FeSi and Cr₃Si lay about 0.1 to 0.2 eV per atom above measured ones, but those of Pt's alloys with Cr or Fe (CrPt₃, FePt, FePt₃ and Fe₃Pt) lay about as far below."], "structure": {"cell": {"a": 5.707}, "sites": [["Co", "8c", 0.25, 0.25, 0.25], [{"Fe": 0.25, "V": 0.75}, "4a", 0, 0, 0], ["Al", "4b", 0.5, 0.5, 0.5]], "relaxed_in": "r²SCAN", "starting_structure": "one between the relaxed Co2FeAl and Co2VAl, both begun in the structure of Co2FeAl, which is a calculated one from the Materials Project"}, "values": {"mixing_energy_meV_per_atom": 8.4, "interaction_parameter_eV_per_shared_site": 0.179, "formation_energy_eV_per_atom": -0.419, "net_spin_moment_μB_per_atom": 0.69, "mean_sizes_of_spin_moments_in_atomic_spheres_μB": {"Co": 1.16, "Fe": 3.06}, "density_g_per_cm3": 7.04, "volume_Å3_per_atom": 11.62, "volume_above_vegards_law_percent": 0.1, "mean_nearest_neighbour_distances_Å": {"Co–Fe": 2.48, "Co–V": 2.47}}, "ground_state": {"method": "r²SCAN", "program": "dft", "energy_above_hull_meV_per_atom": 8}, "notes_on_the_results": {"notes": ["The mixing energy takes the end members on their usual meshes, and would be 8.2 meV per atom with them on the cell's own k-points. In our tests on small cells of metals, the k-points left errors of up to 4 meV per atom in the mixing energy.", "The cell's spins were started in the ferromagnetic order that was found for Co2VAl, but any on Fe as they lie in Co2FeAl. No other start was tried, so a lower state may exist, and a real alloy's spins may be disordered. The mixing energy is taken from each end member's own lowest state, which for Co2FeAl is ferromagnetic.", "Co2VAl has no spin on some or all of the sites of Fe, whose spins were started all parallel, which needn't be their own order.", "The structure is the supercell's average, in Co2FeAl's symmetry, and the atoms lie up to 0.03 Å from its sites. A learned potential took the relaxation's first steps, and DFT finished it.", "The formation energy is relative to ferromagnetic fcc Co (lower in r²SCAN than its usual form), bcc V, ferromagnetic bcc Fe and fcc Al."]}, "run_times": {"this_property": ["r²SCAN single point, 7 runs: from 4 s (4 atoms, 1,024 k-points, light settings) to 24 s (8 atoms, 512 k-points, spin-polarised, light settings) on 4 vCPUs (Intel Xeon), summing to 88 s.", "r²SCAN single point (16 atoms, 256 k-points, spin-polarised, light settings): 9 s on 16 vCPUs (Intel Xeon).", "r²SCAN relaxation (4 atoms, 9×9×9 k-mesh, spin-polarised, 7 steps): 15 s on 4 vCPUs (Intel Xeon).", "r²SCAN relaxation, 3 runs (spin-polarised): from 6 s (4 atoms, 17×17×17 k-mesh, 5 steps) to 11 s (8 atoms, 392 k-points, 7 steps) on 16 vCPUs (Intel Xeon), summing to 25 s.", "r²SCAN single point, 3 runs (spin-polarised, light settings): from 7 s (4 atoms, 1,024 k-points) to 5.5 min (8 atoms, 512 k-points) on 4 vCPUs, summing to 5.9 min.", "r²SCAN single point with band energies, 2 runs (4 atoms, 17×17×17 k-mesh, spin-polarised): 11 s (bands at 5 k-points) and 19 s (bands at 145 k-points) on 4 vCPUs (Intel Xeon).", "The learned potential PET-OMat, first guess at the structure, which DFT may not use (4 atoms): 11 s on 4 vCPUs (AMD EPYC).", "r²SCAN single point, 13 runs: from 4 s (4 atoms, 1,024 k-points, light settings) to 26 s (16 atoms, 256 k-points, spin-polarised, light settings) on 4 vCPUs (AMD EPYC), summing to 2.9 min.", "r²SCAN single point, 2 runs (spin-polarised): 14 s (16 atoms, 432 k-points) and 8.7 min (64 atoms, 5×5×5 k-mesh) on 16 vCPUs (AMD EPYC).", "r²SCAN relaxation (4 atoms, 9×9×9 k-mesh, spin-polarised, 4 steps): 10 s on 4 vCPUs (AMD EPYC).", "r²SCAN relaxation, 5 runs (spin-polarised): from 9 s (4 atoms, 17×17×17 k-mesh, 2 steps) to 7.0 min (64 atoms, 4×4×4 k-mesh, 4 steps) on 16 vCPUs (AMD EPYC), summing to 8.2 min.", "r²SCAN single point with band energies, 2 runs (4 atoms, 17×17×17 k-mesh, spin-polarised): 11 s (bands at 5 k-points) and 17 s (bands at 145 k-points) on 4 vCPUs (AMD EPYC).", "The learned potential PET-OMat, relaxations of the shaken end members, with the choice of their supercell (64 atoms): 18 s on 4 vCPUs (AMD EPYC).", "icet and the learned potential PET-OMat, search for a special quasirandom structure, and its relaxation to start DFT from (64 atoms): 18 s on 4 vCPUs (AMD EPYC).", "Together these used 5.5 vCPU-hours.", "Its runs, timed or not, include those on its pure end members."]}}